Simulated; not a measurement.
{"material": "ScNiGe", "space_group": "Pnma (62)", "method": "Plane-wave PAW DFT in our DFT code, on a perfect, fully ordered crystal, which may really be disordered, or stable only at another pressure or temperature. The main method, r²SCAN, relaxed it at 0 K within its space group, and searched its primitive cell for a lower electronic or magnetic state. Its Fermi surface is in r²SCAN, PBEsol, LAK (the meta-GGA of Lebeda, Aschebrock and Kümmel), HSE06 and r²SCAN with spin–orbit coupling, all from that structure and any moments, with no further search. Spin–orbit coupling is left out unless it's named. The interpolated bands were cut into sheets at a row of energies, for a thermal mean at 295 K, and Chambers's formula was summed over the electrons' semiclassical orbits on them, without magnetic breakdown. Except in any section on phonons, the scattering isn't calculated. Every state is assumed to have either the same mean free path λ or the same relaxation time, whose size then cancels from the weak-field Hall coefficient. In r²SCAN with spin–orbit coupling the sheets are the program's coarser ones, since the run with the usual ones failed. The Hall tensors for assumed scattering in r²SCAN with spin–orbit coupling, at 295 K, and any bands' parts of them, come instead from further runs, in which our own code summed the weak-field limit of Chambers's formula over the sheets' triangles, with no orbits. Those sheets were cut at the usual accuracy, though in r²SCAN with spin–orbit coupling without the program's optional refinement.", "definitions": "The Hall tensor R is that of E = (R B) × J, and is negative for electrons. Its mean is a third of its trace. The Hall density is 1/|eR|, from that mean, and counts the carriers only for a single round pocket. ρλ is the resistivity times an equal path, and its mean is that of the mean conductivity. The Hall mobility is the size of the mean R over the mean resistivity, so in an anisotropic metal it mixes directions. It's left out where the anisotropy is extreme, or puts it above the mobility for every choice of axes. The ballistic conductance is per area of the named plane. x lies along a, y in the plane of a and b, and z at right angles to both.", "tests": "Our tests, as shares of a Hall tensor's largest component (or of 0.5e-10 m³/C, if that is more), for assumed scattering: in the main method, finer meshes and sheets moved about 4,000 metals' tensors at 0 K by a median 0.3%, about one in 100 by over 10%, and the worst by 56%. Our own sum over the triangles stands in for the orbits where the usual sheets failed, where ρλ differs over tenfold between directions, or where the tensors at 0 and 295 K lie very far apart. In PBEsol, VASP with BoltzTraP2 repeated 131 cells of up to 8 atoms within a median 2.5% for equal paths and 5% for equal times, though a tenth were over about 20% off, and the worst 73%. The finer settings moved the mean transverse magnetoresistance at 100 T nm by a median 0.3% of itself and up to 20%, where it's over 0.001%. HSE06's k-mesh is twice as coarse as the others', and neither it nor the phonons' meshes were tested.", "lab_check": "Our Hall coefficients missed their lab check, which was fixed beforehand for equal paths. In 15 nonmagnetic compounds at room temperature, two of them silicides and none an aluminide, the main method's differed from the measured ones by a median 59%, with one sign wrong, and 5 of 14 elements' signs were wrong too. For equal times the compounds' differed by 57%, with no sign wrong. With the phonons' own scattering they differed by 39%, with no sign wrong, in the 14 that gave a value. Most of the measurements are of films or were read off figures, and three doubtful ones were left out. Other studies of three of our worst misses, which we looked for only afterwards, differ from those used by up to tenfold and lie nearer to ours, so these figures may overstate our errors up to twofold.", "series": ["Crystals in Pnma with 4 Ge, 4 Ni and 4 X in the primitive cell: Hall coefficients", "Crystals in Pnma with 4 Ge, 4 Sc and 4 X in the primitive cell: Hall coefficients", "Crystals in Pnma with 4 Ni, 4 Sc and 4 X in the primitive cell: Hall coefficients"], "doubts": ["Some of these results are doubtful; see the notes after them."], "with_the_phonons'_scattering": "Its phonons weren't calculated, so its stability is unchecked too.", "Hall_coefficient_at_295_K_for_assumed_scattering_1e-10_m3_C": {"r²SCAN": {"equal_mean_free_paths": {"field along a": 3.66, "field along b": 2.67, "field along c": 2.15, "mean": 2.83}, "equal_relaxation_times": {"field along a": 6.11, "field along b": 1.57, "field along c": 2.2, "mean": 3.29}}, "PBEsol": {"equal_mean_free_paths": {"field along a": 3.59, "field along b": 2.43, "field along c": 2.25, "mean": 2.76}, "equal_relaxation_times": {"field along a": 5.86, "field along b": 1.24, "field along c": 2.17, "mean": 3.09}}, "LAK": {"equal_mean_free_paths": {"field along a": 3.77, "field along b": 2.74, "field along c": 2.05, "mean": 2.85}, "equal_relaxation_times": {"field along a": 6.09, "field along b": 1.48, "field along c": 2.04, "mean": 3.2}}, "HSE06": {"equal_mean_free_paths": {"field along a": 3.62, "field along b": 2.68, "field along c": 1.72, "mean": 2.67}, "equal_relaxation_times": {"field along a": 5.71, "field along b": 1.46, "field along c": 1.84, "mean": 3.0}}, "r²SCAN with spin–orbit coupling": {"equal_mean_free_paths": {"field along a": 3.62, "field along b": 2.92, "field along c": 1.89, "mean": 2.81}, "equal_relaxation_times": {"field along a": 6.2, "field along b": 1.75, "field along c": 2.08, "mean": 3.35}}}, "its_mean_for_equal_paths": {"sign": "All 5 methods with a value have it positive, though they share that assumption.", "range_across_methods_1e-10_m3_C": 0.18, "as_percent_of_their_mean_size": 6.5}, "from_that_mean": {"r²SCAN": {"sign": "as of holes", "Hall_density_1e22_per_cm3": 2.21, "Hall_density_per_atom": 0.34, "Hall_mobility_for_each_nm_of_path_cm2_V_s": 1.69}, "PBEsol": {"sign": "as of holes", "Hall_density_1e22_per_cm3": 2.26, "Hall_density_per_atom": 0.349, "Hall_mobility_for_each_nm_of_path_cm2_V_s": 1.67}, "LAK": {"sign": "as of holes", "Hall_density_1e22_per_cm3": 2.19, "Hall_density_per_atom": 0.337, "Hall_mobility_for_each_nm_of_path_cm2_V_s": 1.69}, "HSE06": {"sign": "as of holes", "Hall_density_1e22_per_cm3": 2.33, "Hall_density_per_atom": 0.359, "Hall_mobility_for_each_nm_of_path_cm2_V_s": 1.62}, "r²SCAN with spin–orbit coupling": {"sign": "as of holes", "Hall_density_1e22_per_cm3": 2.22, "Hall_density_per_atom": 0.342, "Hall_mobility_for_each_nm_of_path_cm2_V_s": 1.67}}, "by_band_in_r²SCAN_for_equal_paths": {"about": "The bands near the Fermi level, upwards in energy, but for those with next to no part. Two that a screw axis sticks together on a face of the zone count as one.", "bands": [{"percent_of_the_conductivity": 11.5, "part_of_the_mean_Hall_coefficient_1e-10_m3_C": 1.92}, {"percent_of_the_conductivity": 42.9, "part_of_the_mean_Hall_coefficient_1e-10_m3_C": 1.69}, {"percent_of_the_conductivity": 45.6, "part_of_the_mean_Hall_coefficient_1e-10_m3_C": -0.792}]}, "magnetoresistance": {"about": "The rise of the resistivity in a field, in % and to no finer than 0.001, for equal paths. It depends only on the field times the path. A mean is over fields and currents along x, y and z. These values have no lab check.", "transverse_mean": {"r²SCAN": {"100 T nm": 1.7, "1000 T nm": 35.0}, "PBEsol": {"100 T nm": 1.8, "1000 T nm": 38.0}, "LAK": {"100 T nm": 1.6, "1000 T nm": 33.0}, "HSE06": {"100 T nm": 1.5, "1000 T nm": 33.0}, "r²SCAN with spin–orbit coupling": {"100 T nm": 2.6, "1000 T nm": 50.0}}, "longitudinal_mean": {"r²SCAN": {"100 T nm": 0.93, "1000 T nm": 18.0}, "PBEsol": {"100 T nm": 1.0, "1000 T nm": 20.0}, "LAK": {"100 T nm": 0.84, "1000 T nm": 17.0}, "HSE06": {"100 T nm": 0.88, "1000 T nm": 17.0}, "r²SCAN with spin–orbit coupling": {"100 T nm": 0.89, "1000 T nm": 15.0}}, "in_r²SCAN_at_100_T_nm": {"field along x": {"current along x": 1.1, "current along y": 0.31, "current along z": 2.1}, "field along y": {"current along x": 1.4, "current along y": 0.15, "current along z": 2.5}, "field along z": {"current along x": 2.8, "current along y": 0.84, "current along z": 1.5}}}, "Fermi_surface": {"r²SCAN": {"rho_lambda_1e-16_ohm_m2": {"along a": 19.8, "along b": 10.4, "along c": 30.3, "mean": 16.7}, "mean_speed_1e5_m_s": 4.31, "ballistic_conductance_1e15_S_m2": {"(001)": 0.304, "(100)": 0.405, "(010)": 0.612, "(110)": 0.551, "(101)": 0.374, "(011)": 0.556, "(111)": 0.515}}, "PBEsol": {"rho_lambda_1e-16_ohm_m2": {"along a": 18.9, "along b": 10.5, "along c": 29.5, "mean": 16.5}, "mean_speed_1e5_m_s": 4.02, "ballistic_conductance_1e15_S_m2": {"(001)": 0.312, "(100)": 0.42, "(010)": 0.61, "(110)": 0.553, "(101)": 0.385, "(011)": 0.556, "(111)": 0.517}}, "LAK": {"rho_lambda_1e-16_ohm_m2": {"along a": 20.0, "along b": 10.4, "along c": 31.8, "mean": 16.9}, "mean_speed_1e5_m_s": 4.4, "ballistic_conductance_1e15_S_m2": {"(001)": 0.292, "(100)": 0.4, "(010)": 0.607, "(110)": 0.546, "(101)": 0.368, "(011)": 0.55, "(111)": 0.509}}, "HSE06": {"rho_lambda_1e-16_ohm_m2": {"along a": 18.8, "along b": 10.5, "along c": 29.5, "mean": 16.5}, "mean_speed_1e5_m_s": 5.64, "ballistic_conductance_1e15_S_m2": {"(001)": 0.31, "(100)": 0.419, "(010)": 0.61, "(110)": 0.552, "(101)": 0.386, "(011)": 0.555, "(111)": 0.516}}, "r²SCAN with spin–orbit coupling": {"rho_lambda_1e-16_ohm_m2": {"along a": 20.1, "along b": 10.4, "along c": 30.8, "mean": 16.8}, "mean_speed_1e5_m_s": 4.28, "ballistic_conductance_1e15_S_m2": {"(001)": 0.299, "(100)": 0.398, "(010)": 0.607, "(110)": 0.547, "(101)": 0.369, "(011)": 0.552, "(111)": 0.511}}}, "at_0_K": {"Hall_coefficient_1e-10_m3_C": {"r²SCAN": {"equal_mean_free_paths": {"field along a": 3.4, "field along b": 2.79, "field along c": 1.0, "mean": 2.4}, "equal_relaxation_times": {"field along a": 6.08, "field along b": 1.68, "field along c": 1.92, "mean": 3.23}}}, "largest_change_of_a_component_with_finer_meshes_and_sheets_in_r²SCAN": {"equal_mean_free_paths": {"1e-10_m3_C": 0.01, "percent_of_the_largest_component": 0.3}, "equal_relaxation_times": {"1e-10_m3_C": 0.01, "percent_of_the_largest_component": 0.2}}}, "copper_calculated_likewise": {"Hall_coefficient_at_295_K_1e-10_m3_C": {"with_the_phonons'_scattering": {"r²SCAN": -0.399, "PBEsol": -0.389, "RPBE": -0.477}, "equal_mean_free_paths": {"r²SCAN": -0.357, "PBEsol": -0.358, "LAK": -0.35, "HSE06": -0.375}, "equal_relaxation_times": {"r²SCAN": -0.452, "PBEsol": -0.453, "LAK": -0.444, "HSE06": -0.472}}, "transverse_magnetoresistance_at_100_T_nm_percent": {"r²SCAN": 0.027, "PBEsol": 0.027, "LAK": 0.027, "HSE06": 0.028}}, "structure_in_r²SCAN": {"conventional_cell": {"lengths_A": [6.4662, 4.0635, 7.0324], "angles_deg": [90.0, 90.0, 90.0]}, "primitive_vectors_A": [[6.4662, 0.0, 0.0], [0.0, 4.0635, 0.0], [0.0, 0.0, 7.0324]], "fractional_sites": [["Sc", 0.0063, 0.25, 0.2076], ["Sc", 0.4937, 0.75, 0.7076], ["Sc", 0.9937, 0.75, 0.7924], ["Sc", 0.5063, 0.25, 0.2924], ["Ni", 0.3126, 0.25, 0.9208], ["Ni", 0.1874, 0.75, 0.4208], ["Ni", 0.6874, 0.75, 0.0792], ["Ni", 0.8126, 0.25, 0.5792], ["Ge", 0.2042, 0.25, 0.5928], ["Ge", 0.2958, 0.75, 0.0928], ["Ge", 0.7958, 0.75, 0.4072], ["Ge", 0.7042, 0.25, 0.9072]]}, "notes_on_the_results": {"doubts": ["In HSE06 the program warned of a possible lower state, with a gap or unpaired spins, though true metals can get that warning too. None was searched for.", "In r²SCAN its ρλ differs 2.9-fold between directions, so a polycrystal's Hall coefficient can lie far from this mean."]}, "run_times": ["r²SCAN relaxation of the crystal, with a search for lower electronic states, in our DFT code (12 atoms): 181 s on 32 vCPUs (AMD EPYC).", "r²SCAN Fermi sheets at 295 K, with their orbits in a magnetic field, in our DFT code (12 atoms): 340 s on 16 vCPUs (Intel Xeon).", "r²SCAN Fermi sheets at 0 K, with their orbits in a magnetic field, in our DFT code, 2 runs (12 atoms): 74 to 133 s each on 16 vCPUs (AMD EPYC 9755, Intel Xeon).", "PBEsol Fermi sheets at 295 K, with their orbits in a magnetic field, in our DFT code (12 atoms): 232 s on 16 vCPUs (Intel Xeon).", "LAK Fermi sheets at 295 K, with their orbits in a magnetic field, in our DFT code (12 atoms): 255 s on 16 vCPUs (AMD EPYC).", "HSE06 Fermi sheets at 295 K, with their orbits in a magnetic field, in our DFT code (12 atoms): 385 s on 16 vCPUs (Intel Xeon).", "r²SCAN with spin–orbit coupling Fermi sheets at 295 K, with their orbits in a magnetic field, in our DFT code, in which at least one calculation stopped for want of memory: 307 s on 16 vCPUs (AMD EPYC).", "r²SCAN with spin–orbit coupling Fermi sheets at 295 K, with their orbits in a magnetic field, in our DFT code (12 atoms): 164 s on 16 vCPUs (AMD EPYC 9755).", "r²SCAN with spin–orbit coupling Fermi sheets at 295 K, for the sum over their triangles, in our DFT code (12 atoms): 102 s on 16 vCPUs (AMD EPYC)."]}